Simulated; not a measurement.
{"fragment": "H2O", "formula": "H2O", "covered_by": "dmpd*, 2 in the cell, or 1.2 a nm²", "abbreviations": {"dmpd": "2,4-dimethylpentadienyl, C7H11"}, "face": "Ru(10-15)", "about": "Part of a network of reactions for the thermal atomic layer deposition of Ru on itself. The slab was cut from the crystal at rev-vdW-DF2's lattice (a = 2.711, c = 4.276 Å), and is 7.2 Å thick, with its lowest 50% of atoms held. It has narrow (0001) terraces, between steps of both close-packed sorts. In rev-vdW-DF2's tests of this slab with Cl, CO and an adatom, a finer k-mesh than the energies' moved an energy of adsorption by up to 0.01 eV (0.6%), a wider cell (where the site was the same) by 0.01 eV (0.6%), and more held layers by 0.13 eV (7.0%), where the percentages are of those energies' mean size.", "method": "Plane-wave PAW DFT in our DFT code. rev-vdW-DF2 made the structures and vibrations, from starts that learned potentials proposed, and r²SCAN+rVV10, optB88-vdW and RPBE are single points on those structures. optB88-vdW is close kin to rev-vdW-DF2, so their agreement shows little. RPBE has no dispersion, so it binds large fragments too weakly, to the slab and to each other. A star marks what is adsorbed. Energies are electronic, with no zero-point energy unless they say so. PET-MAD ran with D3 dispersion. The slab is Ru100, with its lowest 50 atoms held, in a cell of 1.69 nm² by 25 Å, with a dipole correction. Its k-mesh is 2×2 shifted for structures and 2×2 shifted for energies, which are extrapolated from a Gaussian smearing of 0.2 eV. Each energy had a search for lower electronic states. rev-vdW-DF2's also tested for a magnet, and the other methods have spin only where it found one. In a bond or a structure the slab's atoms are marked (s) and the layer's (l), and z is from the slab's highest atom under the layer alone. Atoms count as bonded within 1.22 times the sum of their covalent radii plus 0.1 Å, and hollows of different stacking aren't told apart. Wavenumbers are with the slab held still, so by the reduced mass the stretch of a bond to one of its atoms is too low, by up to about half where that atom is much the lighter. The layer is held still too, so the stretch of a heavy atom's bond to one of its light atoms can be several times too low. The layer's copies are spectators, and whatever the equation names is added to them. Every structure has that same count, which stay whole on the slab but are arranged anew, and its energy is taken against the layer alone, as its own search arranged it, which needn't be the lowest way. What is added can squeeze the spectators into the rest of a small cell, which can cost more than on a wide face at this coverage. Only a metal atom that is added, bare or in a complex, may bond to spectators, and not if one of its ligands is their like. Any other bond to one counts as another species, and so as another step. Whether such a layer would form, or last at a process's temperature, isn't tested here.", "the_layer_alone_in_rev-vdW-DF2": {"copies_by_their_bonds": {"C to 1 Ru (×3); C to 2 Ru (×2)": 1, "C to 1 Ru (×2); C to 2 Ru (×3)": 1}}, "known_errors": ["Against 9 binding energies of H, O and small molecules on Ru, Rh and Ir, derived from measurements, the mean absolute error was 0.33 eV (29% of the mean size) in rev-vdW-DF2, 0.49 (43%) in r²SCAN+rVV10, 0.33 (29%) in optB88-vdW and 0.29 (25%) in RPBE. In rev-vdW-DF2, all of them were too strong. RPBE's error is mostly that of NH₃ and two alkanes, which it binds too weakly or not at all. In rev-vdW-DF2, 7 differences between them of over 0.2 eV (0.61 on average) were 25% off, and 100% had the right sign. So rev-vdW-DF2 missed our pass mark (0.2 eV and 25%, with differences under 50% off and 85% right in sign). Trends between faces are barely tested. No measured case had a halogen, a precursor or a large ligand, or was on Mo or a compound.", "That check is of clean faces. Among spectators only two values were checked, water's binding among O on Ru and CO's barrier to burning among O on Rh (with 0.44 of a layer, against the measured 0.5), and the mean absolute error was 0.18 eV (20% of the mean size) in rev-vdW-DF2, 0.33 (37%) in r²SCAN+rVV10, 0.18 (21%) in optB88-vdW and 0.27 (30%) in RPBE. These are too few for a pass.", "A lower arrangement may exist. A fragment that is no step's reactant has seldom had such a start.", "Of 161 random states and tops on covered faces, a search twice as long from another seed found one lower by over 0.1 eV for 29 (18%), by 1.12 eV at most, and only a higher one for 25. It found one for 1 of the 2 that had none.", "In 14 random cases with no spin in the narrower cells, VASP's r²SCAN+rVV10 gave the saddles' heights over their two ends within 0.008 eV of this program's on average (1.0% of their mean size), and 0.04 eV at worst."], "search": "The learned potential PET-MAD relaxed 66 starts, and then 32 changes to the lowest. Another learned potential relaxed the lowest again. DFT relaxed 4 of the proposed structures.", "reaction": "H2O(g) → H2O*", "its_energy_eV": {"covered": {"rev-vdW-DF2": -0.81, "r²SCAN+rVV10": -0.97, "optB88-vdW": -0.81, "RPBE": -0.4, "range": "0.57 eV, 76% of their mean size (0.16 eV without RPBE)", "signs": "agree"}, "clean": {"rev-vdW-DF2": -0.84, "r²SCAN+rVV10": -1.0, "optB88-vdW": -0.83, "RPBE": -0.41}}, "rise_from_the_clean_face_eV": {"rev-vdW-DF2": 0.03, "r²SCAN+rVV10": 0.03, "optB88-vdW": 0.02, "RPBE": 0.01, "range": "0.02 eV, of values near zero (0.01 eV without RPBE)", "signs": "too near zero to tell"}, "in_rev-vdW-DF2": {"bonded": "O to 1 Ru", "bonded_on_the_clean_face": "O to 1 Ru", "bonds_to_the_slab_Å": {"O1–Ru(s)": [2.27]}, "own_bonds_Å": {"O1–H2": 0.99, "O1–H3": 0.99}, "bader_charge_e": -0.0, "bader_charges_e": {"O1": -1.12, "H2": 0.56, "H3": 0.56}, "work_function_eV": {"the_layer_alone": 4.01, "with_it": 3.99}, "wavenumbers_cm-1": "80 103 174 250 561 625 1539 3403 3449", "to_the_nearest_spectators_Å": ["H3–H(l) 3.29", "H3–H(l) 4.29"], "structure_Å": "O1 0.00 0.00 1.55; H2 -0.13 -0.94 1.28; H3 -0.86 0.41 1.28; Ru(s) 1.31 0.70 -0.16; H(l) -0.39 3.58 2.03; H(l) -4.60 2.20 2.37"}, "notes": ["Some of the clean face's values are from a cell of another width."], "run_times": ["a search for a fragment's layers with the learned potential PET-MAD (190 atoms): 2,740 s on 16 vCPUs (AMD EPYC).", "anneals by molecular dynamics, and relaxations with a learned potential, and not DFT (136 atoms): 121 s on one shared H100.", "relaxations with a learned potential, and not DFT, 2 runs (136 to 139 atoms): 1 to 2 s each on one shared H100.", "rev-vdW-DF2 relaxation of a slab in our DFT code, 8 runs (136 to 139 atoms): 324 to 714 s each on 16 vCPUs (AMD EPYC).", "rev-vdW-DF2 single point on a slab in our DFT code, with a search for lower electronic states, 3 runs (136 to 139 atoms): 202 to 995 s each on 16 vCPUs (AMD EPYC, Intel Xeon).", "a search for a fragment's poses with the learned potential PET-MAD (103 atoms): 220 s on 16 vCPUs (Intel Xeon).", "a search for a fragment's poses among spectators with the learned potential PET-MAD (139 atoms): 661 s on 16 vCPUs (Intel Xeon).", "r²SCAN+rVV10 single point on a slab in our DFT code, with a search for lower electronic states, 2 runs (136 to 139 atoms): 408 to 437 s each on 16 vCPUs (AMD EPYC).", "optB88-vdW single point on a slab in our DFT code, with a search for lower electronic states, 2 runs (136 to 139 atoms): 75 to 117 s each on 16 vCPUs (AMD EPYC).", "RPBE single point on a slab in our DFT code, with a search for lower electronic states, 2 runs (136 to 139 atoms): 82 to 184 s each on 16 vCPUs (AMD EPYC, Intel Xeon).", "rev-vdW-DF2 force constants of an adsorbate by finite differences in our DFT code (139 atoms): 784 s on 16 vCPUs (AMD EPYC)."]}